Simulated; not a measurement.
{"formula": "LaAuPb", "space_group": "P6_3/mmc", "property": "relaxed structure and formation energy", "method": {"name": "r²SCAN", "program": "our DFT code", "known_error": "On alloys and other crystals with few anions or none in our tests, it missed measured formation enthalpies by 0.05 eV per atom and volumes by 1.5% on average. Its competing phases and elements may have used one too. Put on one zero, their energies agreed within 0.13 meV per atom in nine of ten, but about one magnetic run in fifty ended in another state."}, "notes": ["A learned potential took the relaxation's first steps, and DFT finished it. No distortion of lower symmetry was looked for, except any that an order of spins or orbitals brings, so the crystal may be unstable against one.", "The hull is built from a list of measured and predicted phases of these elements, in the same method. Most of those were relaxed by a learned potential and then loosely by DFT, which in a few left the potential's cell as it was.", "In our tests the cohesive energies of 22 transition metals missed by 0.4 eV per atom on average, and a compound carries its elements' errors in proportion.", "Without spin–orbit coupling, which lowers free atoms of Tl, Pb, Bi and Po, the cohesive energy is too high.", "The states at the Fermi level are averaged over about 0.1 eV.", "The formation energy is relative to double hcp La, fcc Au and fcc Pb.", "A real form can lie above another if it is made at high pressure or temperature. DFT can also misrank two forms, as r²SCAN puts rutile above anatase, and hcp Co above bcc."], "structure": {"cell": {"a": 4.831, "c": 8.248}, "sites": [["La", "2a", 0, 0, 0], ["Au", "2c", "1/3", "2/3", 0.25], ["Pb", "2d", "1/3", "2/3", 0.75]], "relaxed_in": "r²SCAN", "before_relaxation": {"source": "a calculated one from the Materials Project", "space_group": "P6_3/mmc", "cell": {"a": 4.831, "c": 8.242}, "sites": [["La", "2a", 0, 0, 0], ["Au", "2c", "1/3", "2/3", 0.25], ["Pb", "2d", "1/3", "2/3", 0.75]]}}, "values": {"formation_energy_eV_per_atom": -0.775, "energy_above_hull_meV_per_atom": 101, "cohesive_energy_eV_per_atom": 4.17, "band_gap_eV": 0.0, "states_at_fermi_level_per_eV_per_atom": 0.18, "unenhanced_sommerfeld_coefficient_mJ_per_K2_per_mol_of_atoms": 0.44, "density_g_per_cm3": 10.82, "volume_Å3_per_atom": 27.78, "magnetic_order": "none", "formation_energy_with_spin_orbit_eV_per_atom": -0.791, "band_gap_with_spin_orbit_eV": 0.0, "states_at_fermi_level_with_spin_orbit_per_eV_per_atom": 0.17, "dimensions_of_bonding": 3, "is_polar": false, "nearest_neighbours_Å": {"Au–Pb": 2.79, "La–Au": 3.47}, "neighbours": {"La": "6 Au at 3.47 Å, 6 Pb at 3.47 Å and 2 La at 4.12 Å", "Au": "3 Pb at 2.79 Å and 6 La at 3.47 Å", "Pb": "3 Au at 2.79 Å and 6 La at 3.47 Å"}, "lowest_mixture_of_other_formulas": [{"formula": "La2Pb5", "space_group": "Cmmm", "share_of_atoms": 0.389, "formation_energy_eV_per_atom": -0.608, "structure_is_by_analogy": true}, {"formula": "LaAu2", "space_group": "Imma", "share_of_atoms": 0.333, "formation_energy_eV_per_atom": -0.883, "structure_is_from": "the Materials Project"}, {"formula": "La2Au2Pb", "space_group": "P4/mbm", "share_of_atoms": 0.278, "formation_energy_eV_per_atom": -0.9, "structure_is_from": "OQMD"}], "energy_above_that_mixture_meV_per_atom": 6}, "notes_on_the_results": {"notes": ["The values with spin–orbit coupling rest on a further run, with no atom moved. All the others leave it out. In our tests on six compounds, our DFT code and VASP differed by 0.01 eV per atom on average in the coupling's effect on the formation energy. The coupling's change in the states at the Fermi level is only rough, above all near a band's edge, since its tetrahedra aren't corrected for the bands' curvature.", "The crystal lies 101 meV per atom above another structure of this formula, one built by analogy with a form of GdAuPb, in space group F-43m. That structure has a formation energy of −0.875 eV per atom and 29.2 Å³ per atom, and is listed with 3 atoms in its primitive cell. On its own mesh of k-points, that structure's gap is zero in r²SCAN.", "The relaxed crystal is itself among the listed phases, one from the Materials Project, and the Materials Project or the COD lists a sample in its space group.", "No lower state came from starting with parallel spins.", "It has no gap, as the valence and conduction bands overlap, by at least 0.47 eV.", "With spin–orbit coupling it has no gap, as the valence and conduction bands overlap by at least 0.15 eV. Without it there is none, as they overlap by at least 0.47 eV. The two overlaps come from different k-points, so a change in them needn't all be the coupling's."]}, "run_times": {"relaxation_and_ground_state": ["Our DFT code, r²SCAN single point, 5 runs (6 atoms): from 6 s (320 k-points, light settings) to 13 s (600 k-points) on 4 vCPUs (AMD EPYC), summing to 47 s.", "Our DFT code, r²SCAN relaxation (6 atoms, 320 k-points, 4 steps): 11 s on 4 vCPUs (AMD EPYC).", "Our DFT code, r²SCAN single point with band energies, 3 runs (6 atoms, 320 k-points): from 10 s (bands at 13 k-points) to 14 s (bands at 128 k-points) on 4 vCPUs (AMD EPYC), summing to 34 s.", "Our DFT code, r²SCAN single point with band energies (6 atoms, 320 k-points, bands at 356 k-points): 11 s on 16 vCPUs (AMD EPYC).", "Our DFT code, r²SCAN single point with density of states (6 atoms, 144 k-points, 1,152-point k-mesh for the density of states): 11 s on 4 vCPUs (AMD EPYC).", "Our DFT code, r²SCAN+SOC single point with density of states (6 atoms, 144 k-points, 1,152-point k-mesh for the density of states): 14 s on 16 vCPUs (AMD EPYC).", "Our DFT code, r²SCAN+SOC single point with band energies (6 atoms, 144 k-points, bands at 10 k-points): 25 s on 4 vCPUs (AMD EPYC).", "Together these used 15 vCPU-minutes."]}}